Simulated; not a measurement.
{"film": "amorphous In–Ge oxide (In:Ge = 5:1)", "defect": "a proton", "series": "Protons in whole cells of amorphous oxides, from film to film", "method": "Plane-wave PAW DFT in our DFT code, at the one k-point (¼, ¼, ¼) and at the film's own fixed lattice. r²SCAN found the structures, with the middle of a smooth cutoff at 330 eV in the searches and then at 540 eV. HSE06, DD-PBE0 and HISS are single points at those structures, at 510 eV. DD-PBE0 has 1/ε∞ = 0.26 of exact exchange, by the film's calculated ε∞, and HISS is a double range-separated hybrid. An even number of electrons was relaxed without spin, and then tested for a lower magnetic state in r²SCAN, but not in the hybrids. \"HSE06, relaxed\" has each structure converged again in HSE06. The search alone was at the k-point (½, ½, ½). A site is named by the metals about its O in the perfect film. The proton was relaxed from three starts on every O, and from more on the lower ones, with no anneal of the film. The hydride was relaxed in holes throughout the cell, and again about the lowest. A minimum or a hop wasn't kept if its atoms that move over 0.5 Å are 20 or more, and form a chain across the cell, and so join their own images. A glass can relax for good when it's disturbed. So at low or limiting minima the defect was undone and the film relaxed, and any gain of over 0.05 eV was added back there, and at each minimum that is nearer to that film than to the first. That test can miss a gain, so a low site may still owe some of its depth to one. It can also find a gain that a form hadn't taken, which puts that form too high. At −1, H was also searched throughout the cell as a hydroxyl beside two electrons that metals trap, mostly by drawing two metals together as the O between them made way, or by making room for a lone pair on any Sn, Sb or Ge. That search was at (¼, ¼, ¼), and passed over any form whose undoing left the glass itself lower. Each such form has its own correction for images. It had no hops, so how fast it arises is unknown. The table's energies are r²SCAN single points at 540 eV on the search's structures. An O's lowest minimum may also be one that the search for hops came upon, and the low sites were searched hardest. The cell's lowest were relaxed again at 540 eV. A formation energy has the Fermi level at the same method's conduction edge, with the atoms at rest, counts O from ½O₂ and H from ½H₂, and has Kumagai and Oba's correction for a charge's images, as the mean over the cell's converged structures at that charge. The level is the Fermi level at which the lowest forms that were found at the two charges tie, wherever they lie in the cell. It's counted from that edge, so one in the gap is negative. Lengths, charges and harmonic wavenumbers are r²SCAN's. A metal counts as bonded to O and to H within 2.65 and 2.45 Å for In and 2.35 and 2.1 Å for Ge. A bond to O is broken or made if it passes that by 0.15 Å on both sides.", "film's_making": "The film is modelled by 6 cubic and periodic cells of 155 atoms, with no surface and no hydrogen of their own. They're fully oxidised (In at +3, Ge at +4), so no cation dopes them, and they have no carriers. A learned potential cooled each from a melt, at 30 K/ps from 1,900 to 700 K, at no pressure. Its cations began mixed at random, and cells so small can't show whether they would separate. 1 more of this film's cells was dropped for beginning to crystallise. r²SCAN relaxed the cells to zero pressure, though a cube keeps a shear stress, mostly of 1 to 2 GPa, and aged them: it put a vacancy (neutral, and +2) or a proton at each O, or a hydride beside each metal atom, relaxed, undid that and relaxed again, and kept forms that were over 0.04 eV lower with no O–O or metal–metal bond. A wider search can still find lower ones. A sputtered or ALD film isn't made so, and its structure may differ.", "known_errors": "The following tests are of the same methods in amorphous In–Ga–Zn oxides, and not in this film. In six cells of different compositions, r²SCAN's search for the proton went on with more starts at every O and about 70% more hops, which lowered the lowest site in one, by 0.06 eV. An anneal by a learned potential, of 32 ps at up to 900 K, then led to a deeper site in two, by 0.12 and 0.18 eV (9 and 15% of the long-range barrier), or in all six, by up to 0.5, if changes that span the cell count. None of those cells was of lowered density. Some of a site's depth in a hybrid may be a gain of the film's that r²SCAN lacks. The remaining tests were of defects at single sites in such films. Forms in five compositions were relaxed again in cells eight times as large, in r²SCAN at the lower cutoff and with no new search. Some bare vacancies then gave their electrons to the band, and fell by 0.4 to 1.5 eV (30% of r²SCAN's gap or more), so the small cell can hold forms that a film wouldn't. They were all three neutral ones whose filled level lay within 0.3 eV of the conduction edge, three of 13 from there to 0.7, and seven of nine at +1 within 0.6, but none of 13 deeper forms. With electrons kept at the defect, 39 levels moved by 0.05 eV (root mean square; 4% of that gap), and 81 formation energies by 0.06, but 20 others, in which more than five atoms move over 0.5 Å, by 0.18 (15%). At the same structures, 16 r²SCAN levels differed in VASP by 0.04 eV, and 40 formation energies by 0.07 (root mean squares; 3 and 5% of the gap). From each method's conduction edge, 29 levels lay on average 0.57 eV higher in r²SCAN than in the RPA with G₀W₀'s edge, and 0.40 higher in HSE06 (19 and 14% of G₀W₀'s gap). DD-PBE0's and HISS's differed from the RPA's by 2 and 5% of it (root mean squares), though their gaps are 17% wider. Those tests were made before the hydroxyl was searched at −1. With about twice the starts its energy stayed within 0.05 eV at 17 of 24 sites, fell at six, by up to 0.3 eV (about 25% of r²SCAN's gap), and rose at one, by 0.4. A site then also starts from the whole cell's other minima, which lowered about one in eight, by a median of 0.3 eV and up to 1.2. Others may be missed by as much. In cells eight times as large, 20 forms with two electrons trapped beside one H were relaxed again too. Five of the nine whose filled level lay over r²SCAN's conduction edge or within 0.3 eV of it gave them to the band, but none of 11 deeper ones. With their electrons kept, their levels moved by 0.05 eV (root mean square; 3% of r²SCAN's gap). With the hydroxyl, 13 r²SCAN levels differed in VASP by 0.02 eV (2% of the gap), and 11 lay on average 0.57 eV over the RPA's, HSE06's 0.36 over, DD-PBE0's 0.04 under and HISS's 0.06 over (19, 12, 1 and 2% of G₀W₀'s gap). The correction for images puts its whole charge at the H, which by a model of two point charges lowers its level by about 0.02 eV.", "lab_check": "Nothing that this method gives for defects in this film has been checked against measurements. Against six measured amorphous oxides with Sn or Mg, HSE06's gaps were on average 31% too narrow, and HISS's and DD-PBE0's 12 and 15% off (root mean squares). What follows is of the same method in oxides of In, Ga and Zn alone. We found no measured thermodynamic level or formation energy of this defect in an amorphous film, so those and their trends with composition are unchecked. r²SCAN and HSE06 make H a shallow donor in crystalline ZnO, In₂O₃ and β-Ga₂O₃, as H or muonium is observed to be, while DD-PBE0 and HISS put its (+1/−1) level 0.3 eV under β-Ga₂O₃'s conduction edge. In dense amorphous InGaZnO₄ each method makes the lowest H⁺ stabler than the lowest H⁻ up to the conduction edge, in all eight cells, and in HSE06 no neutral atom was stable at any of 58 sites, as measured carriers and muons imply. A hydroxyl beside two trapped electrons, which was searched after that check, is stabler than the cell's lowest H⁺ at the edge in one of them in DD-PBE0 and HISS, and in none in r²SCAN or HSE06. With no bar set, H⁻'s filled level there (at the 50 or so sites where it stood out from the valence band) was on average 27% shallower in HSE06 than a measured state that grows with H but may be OH's, and 3 to 6% deeper in HISS and DD-PBE0. Five of hydrogen's harmonic wavenumbers in crystalline ZnO and In₂O₃ were 5.3% from measured ones in r²SCAN (root mean square, with the stretches' anharmonicity taken out), which just misses our bar of 5%. HSE06's gap of amorphous InGaZnO₄ is 21% under measured ones, and DD-PBE0's and HISS's are 8 to 9% over.", "cell": {"name": "cell 4", "atoms": "In50 Ge10 O95", "side_Å": 12.67, "film's_density_g/cm³": 6.45, "defects_per_cm³": "5e+20"}, "table_in_r²SCAN": {"columns": "the O and its metals; and at its lowest minimum, H's distances to that O and to the next in Å, the furthest move of an atom of the film in Å, and the energy. Energies are in eV, over the table's lowest.", "rows": ["60 In2Ge 1.041 1.44 0.8 0.53", "61 In2Ge 0.983 2.00 0.4 1.12", "62 In3 0.975 1.95 0.4 0.43", "63 In2Ge 0.973 2.13 0.9 0.77", "64 In4 0.990 1.80 0.5 0.61", "65 In2Ge 1.014 1.68 0.5 1.41", "66 In2Ge 0.990 1.83 0.6 2.07", "67 In3 0.977 2.29 0.8 0.59", "69 In4 0.995 1.83 0.9 1.32", "70 In3 0.991 1.88 0.4 0.14", "71 In4 1.016 1.54 0.7 1.17", "72 In2Ge 1.009 1.64 0.7 1.18", "73 In3 0.977 2.09 0.9 0.01", "75 In4 1.003 1.83 1.2 1.21", "76 In4 0.998 1.70 0.6 0.62", "77 In2Ge 1.022 1.62 0.5 1.22", "78 In3 1.059 1.42 0.9 0.10", "79 In4 0.979 1.99 0.8 0.57", "80 In4 0.966 2.47 0.4 1.01", "81 In3 0.979 2.03 0.9 0.26", "82 In3 0.974 2.16 0.2 0.34", "83 In3 0.977 1.87 0.7 0.16", "84 In4 0.988 1.76 0.7 0.21", "85 In3 0.970 2.16 0.3 0.67", "86 In3 0.998 1.60 0.2 0.46", "87 In3 0.989 1.68 0.2 0.77", "88 In2Ge 0.985 1.88 0.3 1.30", "89 In4 1.011 1.64 0.7 0.96", "90 In2Ge 1.013 1.71 0.7 1.25", "91 In3Ge 0.993 1.82 0.6 1.49", "92 InGe2 1.041 1.38 0.7 1.38", "93 In2Ge 1.020 1.49 0.5 1.34", "94 In3 0.986 1.79 0.6 0.43", "95 In3 1.018 1.57 0.7 0.60", "96 In3 0.971 2.03 0.6 0.26", "98 In4 1.011 1.67 0.6 0.48", "99 In3 0.980 1.76 0.9 0.04", "100 In3Ge 0.971 2.09 0.5 1.00", "101 In3Ge 1.045 1.49 0.7 0.90", "102 In3 0.983 2.04 0.6 0.32", "103 InGe2 0.976 2.16 0.2 1.70", "104 In3Ge 0.993 1.78 0.6 0.96", "105 In3Ge 0.999 1.65 0.7 1.39", "106 In4 0.991 1.75 1.4 0.72", "107 In2Ge 0.999 1.62 0.4 1.46", "108 In4 1.046 1.45 1.5 1.07", "109 In2Ge 1.036 1.54 0.9 0.80", "111 In3 1.019 1.54 0.9 0.00", "112 In3 0.984 2.32 0.3 1.16", "113 In4 0.995 1.73 0.5 0.97", "114 In4 0.987 1.84 0.6 0.86", "115 In2Ge 0.994 1.72 0.9 1.11", "116 In4 0.996 1.66 0.5 0.55", "117 In2Ge 1.050 1.46 0.3 0.80", "118 In3Ge 0.993 1.64 1.5 0.91", "119 In3 0.985 1.99 0.3 0.69", "120 In2Ge 1.029 1.51 0.3 0.75", "121 In3 0.988 1.70 0.6 0.25", "122 In4 1.000 1.63 0.8 1.16", "123 In3 1.003 1.62 1.6 0.32", "124 In3Ge 0.977 2.16 0.3 1.86", "125 In3 0.975 2.13 0.5 0.48", "126 In3 0.998 1.79 0.5 0.07", "127 In2Ge 0.979 2.12 0.4 1.78", "128 In4 0.992 1.73 0.7 0.79", "129 In2Ge 0.983 1.92 0.3 1.68", "130 In2Ge 0.986 1.72 0.2 1.10", "131 In4 0.993 1.82 0.9 0.66", "132 In4 0.984 1.87 0.9 1.12", "133 In2Ge 1.005 1.56 0.2 1.03", "134 In3 0.988 1.75 0.1 0.55", "135 In4 0.989 1.75 0.7 1.25", "136 In4 0.974 2.23 0.5 1.10", "137 In2Ge 0.972 2.45 0.2 1.26", "138 In3 1.005 1.71 1.0 0.65", "139 In2Ge 1.017 1.57 0.9 0.97", "140 In4 0.989 1.85 1.0 0.29", "141 In4 0.976 2.15 0.4 0.51", "143 In3 1.001 1.77 0.5 0.81", "144 In4 0.986 1.76 0.7 1.26", "145 In4 0.990 1.78 0.7 1.03", "146 In2Ge 0.983 2.00 0.4 1.05", "147 In2Ge 1.013 1.70 0.7 1.15", "148 In2Ge 0.976 2.00 0.6 0.75", "149 In3Ge 0.970 2.31 0.8 0.90", "150 In4 0.977 2.15 0.3 1.08", "151 In4 1.017 1.60 0.6 0.86", "152 In3Ge 0.985 1.70 0.7 0.31", "153 In3 0.984 1.71 0.3 0.48", "154 In2Ge 0.977 2.13 0.3 0.79"], "mean_eV": 0.84, "standard_deviation_eV": 0.45, "mean_by_metals_eV": {"In3": "0.41 at 27 sites", "In4": "0.87 at 27 sites", "In3Ge": "1.08 at 9 sites", "In2Ge": "1.15 at 25 sites"}}, "O_on_which_no_minimum_was_kept": {"In2Ge": 5}, "cell's_gap_eV": {"r²SCAN": 1.29, "HSE06": 2.28, "DD-PBE0": 3.07, "HISS": 3.24, "HSE06, relaxed": 2.34}, "lowest_at_charge_+1": [{"site": "O 111 (In3)", "its_metals_in_the_perfect_film_(and_how_many_O_each_has)": "In at 2.01 Å (4 O), In at 2.07 Å (5 O), In at 2.24 Å (6 O)", "hydrogen_is": "a hydroxyl", "hydrogen": [{"nearest_O_Å": 1.019, "next_O_Å": 1.54, "between_those_O_Å": 2.55, "nearest_O's_metals": "In at 2.10 Å (4 O), In at 2.18 Å (5 O), In at 2.50 Å (6 O)", "Bader_charge_e": 0.63}], "H's_wavenumbers_cm⁻¹": [2663, 1257, 1095], "film's_change": {"furthest_move": "O by 0.87 Å", "move_over_0.5_Å": "2 O and 1 In", "bonds_broken": "2 In–O", "bonds_made": "3 In–O"}, "atoms_within_3.5_Å_xyz": "H 0.00 0.00 0.00; O -0.76 0.28 -0.62; O 1.25 -0.43 0.79; In -0.34 2.27 -1.13; In -0.80 -1.21 -2.21; In 0.74 0.44 2.65; O -1.47 0.64 2.31; In 0.89 -2.52 0.93; O -0.65 -2.68 -0.63; O 1.79 2.16 -0.71; In 2.90 0.50 -0.06; O -0.12 -1.68 2.70; In -3.20 0.02 -0.13; Ge -1.76 -1.07 2.63", "formation_energy_eV": {"r²SCAN": -1.56, "HSE06": -1.29, "DD-PBE0": -0.95, "HISS": -0.83, "HSE06, relaxed": -1.24}}, {"site": "O 111 (In3)", "its_metals_in_the_perfect_film_(and_how_many_O_each_has)": "In at 2.01 Å (4 O), In at 2.07 Å (5 O), In at 2.24 Å (6 O)", "hydrogen_is": "a hydroxyl", "hydrogen": [{"nearest_O_Å": 1.022, "next_O_Å": 1.53, "between_those_O_Å": 2.55, "nearest_O's_metals": "In at 2.07 Å (4 O), In at 2.14 Å (5 O)", "Bader_charge_e": 0.63}], "H's_wavenumbers_cm⁻¹": [2606, 1311, 1061], "film's_change": {"furthest_move": "O by 0.26 Å"}, "formation_energy_eV": {"r²SCAN": -1.55, "HSE06": -1.4, "DD-PBE0": -1.07, "HISS": -1.02, "HSE06, relaxed": -1.37}}, {"site": "O 73 (In3)", "its_metals_in_the_perfect_film_(and_how_many_O_each_has)": "In at 2.05 Å (5 O), In at 2.06 Å (5 O), In at 2.09 Å (6 O)", "hydrogen_is": "a hydroxyl", "hydrogen": [{"nearest_O_Å": 0.976, "next_O_Å": 2.08, "between_those_O_Å": 2.71, "nearest_O's_metals": "In at 2.21 Å (6 O), In at 2.24 Å (6 O), In at 2.25 Å (6 O)", "Bader_charge_e": 0.61}], "H's_wavenumbers_cm⁻¹": [3571, 943, 891], "film's_change": {"furthest_move": "O by 0.89 Å", "move_over_0.5_Å": "4 O, 1 Ge and 1 In", "bonds_broken": "5 In–O and 1 Ge–O", "bonds_made": "7 In–O"}, "atoms_within_3.5_Å_xyz": "H 0.00 0.00 0.00; O -0.72 0.56 0.35; O 1.45 -0.78 1.27; O 0.82 0.67 -1.95; O -0.52 -2.19 -0.18; In 0.05 0.42 2.46; In -0.51 2.14 -1.22; In -2.29 -1.00 0.42; O -1.36 -1.18 2.46; In 1.85 -2.47 0.08; Ge 3.02 0.08 1.24; O 0.68 3.31 0.10; O 3.12 1.50 0.21", "formation_energy_eV": {"r²SCAN": -1.55, "HSE06": -1.33, "DD-PBE0": -1.01, "HISS": -1.04, "HSE06, relaxed": -1.27}}, {"site": "O 99 (In3)", "its_metals_in_the_perfect_film_(and_how_many_O_each_has)": "In at 2.05 Å (5 O), In at 2.07 Å (4 O), In at 2.10 Å (6 O)", "hydrogen_is": "a hydroxyl", "hydrogen": [{"nearest_O_Å": 0.98, "next_O_Å": 1.75, "between_those_O_Å": 2.68, "nearest_O's_metals": "In at 2.10 Å (6 O), In at 2.14 Å (6 O)", "Bader_charge_e": 0.62}], "H's_wavenumbers_cm⁻¹": [3404, 997, 881], "film's_change": {"furthest_move": "In by 0.88 Å", "move_over_0.5_Å": "1 In", "bonds_broken": "2 In–O", "bonds_made": "4 In–O"}, "atoms_within_3.5_Å_xyz": "H 0.00 0.00 0.00; O 0.32 -0.66 -0.65; O -0.31 1.59 0.67; O -2.40 0.37 -0.77; Ge -1.57 1.95 -0.52; In 2.41 -0.51 -0.80; In -0.01 -2.73 -0.22; O 2.46 0.76 1.03; O -1.82 -2.02 0.92; O 0.24 -0.68 3.06; In -0.55 1.38 2.88; In 1.76 2.65 0.62; O -1.00 2.32 -2.14; In -2.07 -0.80 -2.50; In -3.23 -0.44 1.09; O 0.96 -2.89 1.71", "formation_energy_eV": {"r²SCAN": -1.52, "HSE06": -1.33, "DD-PBE0": -0.99, "HISS": -0.95, "HSE06, relaxed": -1.35}}], "lowest_H⁻_at_charge_−1,_from_149_starts": [{"hydrogen_is": "H on metal", "hydrogen": [{"nearest_O_Å": 2.576, "its_metals": "In at 1.87 Å (4 O), In at 2.07 Å (5 O)", "Bader_charge_e": -0.46}], "H's_wavenumbers_cm⁻¹": [1270, 1013, 736], "film's_change": {"furthest_move": "O by 0.70 Å", "move_over_0.5_Å": "2 O", "bonds_broken": "2 In–O", "bonds_made": "1 In–O and 1 Ge–O"}}, {"hydrogen_is": "H on metal", "hydrogen": [{"nearest_O_Å": 2.475, "its_metals": "In at 1.93 Å (5 O), In at 2.03 Å (4 O)", "Bader_charge_e": -0.45}], "H's_wavenumbers_cm⁻¹": [1208, 1033, 605], "film's_change": {"furthest_move": "O by 0.30 Å"}, "atoms_within_3.5_Å_xyz": "H 0.00 0.00 0.00; In 1.18 0.01 -1.53; In 0.60 1.49 1.25; O 2.22 1.10 -0.03; In -1.73 -1.90 -0.72; O -0.26 -1.55 -2.27; O -1.48 1.89 1.43; O -0.40 1.08 -2.55; O -2.81 -0.11 -0.47; O -1.60 -1.96 1.34; O 0.83 0.02 2.85; O 1.70 -2.41 0.97; O 0.00 3.37 -0.55; In -0.98 -0.94 3.14"}], "level_(+1/−1)_with_H⁻_alone_at_−1,_from_the_conduction_edge_eV": {"r²SCAN": 1.25, "HSE06": 1.09, "DD-PBE0": 0.75, "HISS": 0.73, "HSE06, relaxed": 1.06}, "methods_agree_on_its_sign": true, "lowest_hydroxyls_beside_two_trapped_electrons_at_charge_−1,_from_349_starts": [{"hydrogen_is": "a hydroxyl", "hydrogen": [{"nearest_O_Å": 1.006, "next_O_Å": 1.62, "between_those_O_Å": 2.62, "nearest_O's_metals": "In at 2.15 Å (6 O), In at 2.19 Å (5 O), In at 2.28 Å (4 O)", "Bader_charge_e": 0.62}], "trapped_electrons": {"of_the_highest_filled_level": "In with 4 O has 19% (and gains 0.57 e), In with 4 O has 14% (and gains 0.38 e)", "closest_of_those_metals": "In–In at 2.91 Å, against 3.42 in the perfect film"}, "H's_wavenumbers_cm⁻¹": [2874, 1143, 1062], "film's_change": {"furthest_move": "O by 2.24 Å", "move_over_0.5_Å": "3 O", "bonds_broken": "4 In–O", "bonds_made": "3 In–O and 1 Ge–O"}, "atoms_within_3.5_Å_xyz": "H 0.00 0.00 0.00; O -0.18 0.71 -0.68; O 0.10 -1.16 1.13; In -1.35 -0.10 2.28; In 0.46 0.09 -2.64; In -2.33 0.88 -1.07; O 2.18 1.16 1.17; O -0.18 -1.80 -2.05; In 1.05 2.53 -0.07; In 0.22 -2.73 -0.29; In 2.24 -1.06 1.43; O -0.73 2.56 1.17; O -2.85 -0.19 0.69; O 2.38 0.88 -2.28; O 2.29 -2.62 0.02", "formation_energy_eV": {"r²SCAN": 0.09, "HSE06": -0.14, "DD-PBE0": -0.46, "HISS": -0.46, "HSE06, relaxed": -0.19}, "notes": ["Here, in r²SCAN and HSE06, the highest filled level lies over the conduction edge or within 0.3 eV of it, so in a larger cell the band may take its electrons.", "The film doesn't go back once this form is undone, but in r²SCAN stays 0.18 eV over where it began, which could hide a gain of its own."]}, {"hydrogen_is": "a hydroxyl", "hydrogen": [{"nearest_O_Å": 0.991, "next_O_Å": 1.8, "between_those_O_Å": 2.73, "nearest_O's_metals": "In at 2.11 Å (5 O), In at 2.18 Å (4 O)", "Bader_charge_e": 0.61}], "trapped_electrons": {"of_the_highest_filled_level": "In with 4 O has 13% (and gains 0.42 e), In with 4 O has 13% (and gains 0.41 e), In with 4 O has 7% (and gains 0.19 e)", "closest_of_those_metals": "In–In at 2.91 Å, against 3.40 in the perfect film"}, "H's_wavenumbers_cm⁻¹": [3239, 1002, 869], "film's_change": {"furthest_move": "O by 0.78 Å", "move_over_0.5_Å": "3 O and 1 In", "bonds_broken": "4 In–O", "bonds_made": "1 In–O and 1 Ge–O"}, "atoms_within_3.5_Å_xyz": "H 0.00 0.00 0.00; O 0.20 -0.86 -0.44; O -0.59 1.06 1.32; O 0.50 1.84 -1.50; In 0.70 -1.88 1.42; O 1.94 -0.22 1.78; In 2.03 -1.03 -1.50; In -0.89 2.63 -0.14; O -2.82 -1.05 0.06; In -2.41 0.17 1.87; In -0.21 0.76 -3.12; O -1.23 -1.72 2.43; In 0.88 1.13 2.98", "formation_energy_eV": {"r²SCAN": 0.36, "HSE06": 0.15, "DD-PBE0": -0.16, "HISS": -0.04, "HSE06, relaxed": 0.1}, "notes": ["Here, in r²SCAN, the highest filled level lies over the conduction edge or within 0.3 eV of it, so in a larger cell the band may take its electrons."]}], "that_level_with_the_lower_of_H⁻_and_a_hydroxyl_beside_two_trapped_electrons_eV": {"r²SCAN": 0.82, "HSE06": 0.63, "DD-PBE0": 0.3, "HISS": 0.29, "HSE06, relaxed": 0.59}, "methods_agree_on_that_one's_sign": true, "note_on_it": "In r²SCAN and HSE06 it rests on a shallow trap, whose electrons the band may take in a larger cell.", "notes": ["The defect was undone at 70 minima of charge +1, and the film gained under 0.05 eV at each."], "run_times": ["rough r²SCAN relaxations of a search, in our DFT code, 168 runs (155 to 156 atoms): 49 to 2,685 s each on 4 vCPUs (AMD EPYC, Intel Xeon).", "r²SCAN single points at the search's sites, with the search for lower states, in our DFT code, 4 runs (156 atoms): 75 to 134 s each on one H100.", "r²SCAN relaxation and single point, in our DFT code, 16 runs (155 to 156 atoms): 148 to 660 s each on 8 vCPUs (AMD EPYC, Intel Xeon).", "single points in HSE06, DD-PBE0, HISS, with the search for lower states, in our DFT code, 21 runs (155 to 156 atoms): 36 to 83 s each on one H100.", "HSE06 relaxation and single point, in our DFT code, 12 runs (155 to 156 atoms): 20 to 33 s each on one H100.", "single points in r²SCAN, HSE06, DD-PBE0, HISS, with the search for lower states, in our DFT code (155 atoms): 99 s on one H100.", "single points in HSE06, with the search for lower states, in our DFT code (155 atoms): 52 s on one H100.", "the whole cell's rough r²SCAN force constants, by finite differences, in our DFT code, 19 runs (156 atoms): 109 to 220 s each on one H100.", "single points in HSE06, DD-PBE0, HISS, with the search for lower states, in our DFT code, 5 runs (156 atoms): 543 to 1,708 s each on 16 vCPUs (AMD EPYC, Intel Xeon).", "HSE06 relaxation and single point, in our DFT code, 2 runs (156 atoms): 433 to 708 s each on 16 vCPUs (AMD EPYC, Intel Xeon).", "r²SCAN saddle search and single point, in our DFT code, 12 runs (156 atoms): 191 to 754 s each on 8 vCPUs (AMD EPYC, Intel Xeon).", "HSE06 saddle search and single point, in our DFT code, 2 runs (156 atoms): 1,032 to 1,597 s each on 16 vCPUs (AMD EPYC, Intel Xeon).", "HSE06 saddle search and single point, in our DFT code, 10 runs (156 atoms): 28 to 36 s each on one H100.", "the molecule H₂ in each method, in our DFT code (2 atoms): 46 s on one H200.", "r²SCAN force constants by finite differences, in our DFT code, 12 runs (156 atoms): 166 to 1,264 s each on 8 vCPUs (AMD EPYC, Intel Xeon)."]}